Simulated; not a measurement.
{"formula": "Sr2TiSnO6", "space_group": "Fm-3m", "property": "point defect", "of": {"defect": "O vacancy"}, "method": {"name": "r²SCAN supercell at one k-point, searched from several starting structures in PBEsol, corrected for its size, and set against HSE06's band edges", "program": "VASP 6.6.1, with our DFT code for the band edges and the permittivity, and pydefect 0.10.1 for the correction", "known_error": "Seven anion vacancies' levels were 0.6 eV from measured ones on average; formation energies were 0.5 eV off for Schottky and Frenkel pairs, nearly all in halides, and a like calculation of neutral oxygen vacancies was 0.8 eV off."}, "notes": ["Charges from +2 to −2 were calculated, in a supercell of 60 atoms whose images lie 9.8 Å apart. There, at one mean-value k-point, away from Γ, VASP relaxed twelve defect structures with PBEsol, and then, with r²SCAN, the best at each charge that the defect held. A relaxation stops, often at its first step in the second functional, once it is predicted to gain under 4 meV more in the first or 8 meV in the second, and that gain is counted. One that runs out of steps may have up to 50 meV left. The size correction (after Kumagai and Oba) uses a static permittivity of 40.", "The remaining notes are on the crystal's structure and ground state.", "In a wide-gap oxide of Ti, V, Nb, Ta, Mo or W, the gap in r²SCAN is typically 0 to 15% below the measured edge of absorption, by our tests."], "caution": "Some of these results are doubtful; see the notes after them.", "values": {"stable_charges": null, "transition_levels": null, "formation_energy_with_fermi_level_at_valence_band_top_eV": null, "formation_energy_with_fermi_level_in_mid_gap_eV": null}, "structure": {"cell": {"a": 7.968}, "sites": [["Sr", "8c", 0.25, 0.25, 0.25], ["Ti", "4a", 0, 0, 0], ["Sn", "4b", 0.5, 0.5, 0.5], ["O", "24e", 0.2445, 0, 0]], "relaxed_in": "r²SCAN", "starting_structure": "a calculated one from the Materials Project"}, "ground_state": {"method": "r²SCAN", "program": "our DFT code", "energy_above_hull_meV_per_atom": 16, "magnetic_order": "none"}, "notes_on_the_results": {"notes": ["The band edges are HSE06's, by our DFT code, 4.8 eV apart. Aligned by the mean electrostatic potential, HSE06's valence-band top lies 0.76 eV below r²SCAN's, and its conduction-band bottom 0.54 eV above r²SCAN's, whose gap is 3.55 eV with the supercell's settings. These values leave out spin–orbit coupling, which hardly changes the ground state's gap. Unless it is said below, a deep level stays put while those edges move, so its depth changes by that edge's shift.", "The defect's levels aren't settled, since at a charge of −2 the whole cell rearranged. Started from the same rearrangement, the perfect supercell falls by 0.71 eV in PBEsol, so at the search's rough settings the crystal itself isn't stable.", "The study goes on without counting those runs of the defect, so none of the numbers below is settled. That leaves no calculated state at a charge of −2, though one there may be stable. It may lie far lower, so any formation energy below may be far too high, and any charge beyond those that were calculated is a guess. Started from the distortion around one of the defect's states, the perfect supercell falls by 0.77 eV in PBEsol, and each state's energy may hold a gain of that kind. As the Fermi level rises through the gap, the defect's charge goes from +2 to +1, then 0, then −1. (+2/+1) lies 2.48 eV above the valence-band top and 2.37 eV below the conduction-band bottom. (+1/0) lies 2.52 eV above the valence-band top and 2.33 eV below the conduction-band bottom. (0/−1) lies 4.17 eV above the valence-band top and 0.68 eV below the conduction-band bottom.", "At a charge of +2, its nearest Ti (at first 1.95 Å away) moves about 0.15 Å outwards, and its nearest Sn (at first 2.04 Å away) moves about 0.05 Å outwards. At a charge of +1, with one unpaired electron and 31% of the atoms' spin on one Sn, its nearest Ti (at first 1.95 Å away) moves about 0.15 Å outwards, and its nearest Sn (at first 2.04 Å away) moves about 0.05 Å inwards. At a charge of 0, its nearest Ti (at first 1.95 Å away) moves about 0.15 Å outwards, and its nearest Sn (at first 2.04 Å away) moves about 0.3 Å inwards. At a charge of −1, with one unpaired electron and 66% of the atoms' spin on one Ti, its nearest Ti (at first 1.95 Å away) moves about 0.05 Å outwards, and its nearest Sn (at first 2.04 Å away) moves about 0.35 Å inwards.", "Formation energy, not settled: 0.90 eV with the Fermi level in mid-gap (−3.95 eV at the valence-band top and 0.36 eV at the conduction-band bottom), under the conditions of growth that favour the defect most, with a chemical potential, counted from the element at 0 K, of −3.10 eV for O, in equilibrium with elemental Sn, solid SrSnO₃ from the Materials Project, solid SrTiO₃ from the Materials Project and solid Sr₄Ti₃O₁₀ from the Materials Project. Under the conditions that favour it least, it costs 2.00 eV more. Where the energy is below zero, the defect would form until it had moved the Fermi level. These energies put the crystal 16 meV per atom above its competing phases of other formulas, which is within the functional's error, so it is taken as level with them, which narrows the chemical potentials' range or fixes them.", "At a charge of +1 the defect can capture a hole from the valence-band top, which frees 2.48 eV. Its luminescence isn't settled, since its levels aren't, so these numbers are only for information. The atoms then move, by 5.6 amu^½ Å in mass-weighted distance, and give 0.97 eV to phonons, so the emission peaks at 1.51 eV. Of that relaxation, 0.38 eV is the correction for the cell's size, mostly for the ions' polarisation beyond it. The motion and its forces are only those within the cell. By the forces that set off that motion, the phonons' mean energy is 63 meV, and so the Huang–Rhys factor is 15. That makes the band 0.58 eV wide at half its height in the cold, and 0.64 eV at 300 K. The two states' parabolas cross 0.58 eV up, which is the classical barrier to capture without light. Any error in HSE06's gap passes into these energies.", "At a charge of −2 at least one starting structure didn't settle, or rearranged the whole cell, and is left out.", "These further numbers aren't settled. A state at a charge of −2 isn't counted, since the whole cell rearranged. If it is counted, then by r²SCAN's own states, at +2, +1, 0, −1 and −2, (0/−2) lies 0.71 eV below the conduction-band bottom. A rearranged cell's energy may include the 0.71 eV that the perfect supercell gains too."]}, "run_times": {"this_property": ["Our DFT code, HSE06 single point (10 atoms, 4×4×4 k-mesh): 10 s on 16 vCPUs (AMD EPYC).", "Our DFT code, r²SCAN single point with band energies (10 atoms, 5×5×5 k-mesh, bands at 4 k-points): 6 s on 4 vCPUs (AMD EPYC).", "Our DFT code, r²SCAN DFPT Γ-point phonons, permittivity and Born charges with their ground state (10 atoms, 4×4×4 k-mesh, further k-points of its own for the field's response): 29 s on 4 vCPUs (AMD EPYC).", "pydefect, finite-size charge corrections, 18 runs: 2 to 3 s each on 4 vCPUs, summing to 46 s.", "Its runs, timed or not, include those on the perfect crystal, and any on an element, but not those behind its hull of competing phases."]}}